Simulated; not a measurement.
{"formula": "La3NiSn7", "space_group": "Amm2", "property": "electric field gradients and quadrupole couplings", "method": {"name": "r²SCAN", "program": "our DFT code", "known_error": "In our tests on 74 crystals, 83 quadrupole couplings of various elements lay typically 10% from the measured ones, and within 25% four times in five, though small ones can be far off."}, "notes": ["The gradients are for atoms at rest. Vzz is the tensor's principal value of largest size. A coupling is the size of eQVzz/h, for the isotope's tabulated quadrupole moment Q (Stone, IAEA, INDC(NDS)-0833, 2021). A site's number counts its element's sites in the structure's order.", "Spin–orbit coupling is left out, which can move the gradients at and beside Sn. In our tests it moved some heavy elements' by next to nothing, and Bi's in Bi₂Se₃ by over half.", "The gradient at Ni is less sure than the known error says. In our repeats of gradients over 0.3 × 10²¹ V/m² that passed our other checks, our DFT code's and VASP's sizes differed by over a quarter at 17 of 48 sites of Ni and 12 of 44 of Ir, against 4% of all others."], "caution": "Some of these results are doubtful; see the notes after them.", "values": {"sites": {"La1": {"Vzz_1e21_V_per_m2": -2.15, "asymmetry": 0.32, "Vzz_axis": "along b", "isotope": "139La", "quadrupole_coupling_size_MHz": 10.7, "highest_NQR_line_MHz": 2.27}, "La2": {"Vzz_1e21_V_per_m2": -1.79, "asymmetry": 0.79, "Vzz_axis": "along b", "isotope": "139La", "quadrupole_coupling_size_MHz": 8.94, "highest_NQR_line_MHz": 1.79}, "La3": {"Vzz_1e21_V_per_m2": 1.11, "asymmetry": 0.87, "Vzz_axis": "along a", "isotope": "139La", "quadrupole_coupling_size_MHz": 5.53, "highest_NQR_line_MHz": 1.09}, "Ni": {"Vzz_1e21_V_per_m2": -0.75, "asymmetry": 0.89, "isotope": "61Ni", "quadrupole_coupling_size_MHz": 2.94, "highest_NQR_line_MHz": 1.65}, "Sn1": {"Vzz_1e21_V_per_m2": 22.3, "asymmetry": 0.04}, "Sn2": {"Vzz_1e21_V_per_m2": 18.7, "asymmetry": 0.12}, "Sn3": {"Vzz_1e21_V_per_m2": -11.7, "asymmetry": 0.06}, "Sn4": {"Vzz_1e21_V_per_m2": 21.6, "asymmetry": 0.02}, "Sn5": {"Vzz_1e21_V_per_m2": -12.4, "asymmetry": 0.23}, "Sn6": {"Vzz_1e21_V_per_m2": -9.92, "asymmetry": 0.78}, "Sn7": {"Vzz_1e21_V_per_m2": -18.1, "asymmetry": 0.19}}}, "structure": {"cell": {"a": 4.625, "b": 4.575, "c": 27.843}, "sites": [["La", "2a", 0, 0, 0], ["La", "2a", 0, 0, 0.3694], ["La", "2b", 0.5, 0, 0.6827], ["Ni", "2b", 0.5, 0, 0.5565], ["Sn", "2a", 0, 0, 0.1894], ["Sn", "2a", 0, 0, 0.5946], ["Sn", "2a", 0, 0, 0.777], ["Sn", "2b", 0.5, 0, 0.0943], ["Sn", "2b", 0.5, 0, 0.278], ["Sn", "2b", 0.5, 0, 0.466], ["Sn", "2b", 0.5, 0, 0.8998]], "relaxed_in": "r²SCAN", "starting_structure": "a calculated one, made by putting other elements into a structure from the Materials Project or the Crystallography Open Database and relaxing it with the learned potential PET-OMat"}, "ground_state": {"method": "r²SCAN", "program": "our DFT code", "energy_above_hull_meV_per_atom": 9, "magnetic_order": "none"}, "notes_on_the_results": {"notes": ["At Ni, Sn1, Sn2, Sn3, Sn4, Sn5, Sn6 and Sn7, a coarser mesh of k-points may change the gradient by up to a quarter, or by 0.04 × 10²¹ V/m² where it is small.", "Where the asymmetry is near 1, Vzz's sign and axis say little."]}, "run_times": {"this_property": ["Our DFT code, r²SCAN single point with electric field gradients, 2 runs (11 atoms): 32 s (432 k-points) and 37 s (630 k-points) on 16 vCPUs (Intel Xeon)."]}}